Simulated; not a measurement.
{"formula": "NaTlPuBr6", "space_group": "P-31c", "property": "band gap", "method": {"name": "HSE06, without phonons or spin–orbit coupling", "program": "dft", "known_error": "We have no test on such magnets, and in our tests on four magnetic dioxides of actinides HSE06 missed the measured gap by 0.3 eV on average."}, "notes": ["The least direct gap is taken within one spin.", "Spin–orbit coupling, which is left out, splits a partly filled f shell, and may change this gap markedly.", "The remaining notes are on the crystal's structure and ground state.", "A partly filled 5f shell has several states in r²SCAN, and a calculation can end in one that is up to 0.1 eV per atom above the lowest, with another gap and another ranking of the magnetic orders.", "r²SCAN puts the filled 5f levels of plutonium too high and the empty ones too low, so the real gap may be much wider than r²SCAN's, as it was by 1.5 to 2 eV in our tests of three dioxides.", "r²SCAN+rVV10 can choose the wrong magnetic order, or give one to a crystal that really has none."], "caution": "The crystal's structure or ground state is in some doubt; see the notes after the results.", "values": {"band_gap_eV": 1.29, "gap_type": "indirect", "valence_top_at": "Γ", "conduction_bottom_at": "M", "least_direct_gap_eV": 1.35, "least_direct_gap_at": "Γ", "band_gap_with_spin_orbit_eV": null}, "structure": {"cell": {"a": 7.315, "c": 13.768}, "sites": [["Na", "2c", "1/3", "2/3", 0.25], ["Tl", "2b", 0, 0, 0], ["Pu", "2d", "2/3", "1/3", 0.25], ["Br", "12i", 0.0179, 0.3773, 0.6304]], "relaxed_in": "r²SCAN+rVV10", "starting_structure": "a calculated one from the Alexandria database"}, "ground_state": {"method": "r²SCAN+rVV10", "program": "dft", "energy_above_hull_meV_per_atom": 28, "band_gap_eV": 0.45, "band_gap_with_spin_orbit_eV": 0.59, "magnetic_order": "ferromagnetic", "kind_of_order_is_decided_in_this_method": false}, "notes_on_the_results": {"notes": ["Both edges belong to the majority spin.", "HSE06 with spin–orbit coupling isn't set up here for magnets. The change that the coupling makes in r²SCAN+rVV10 would leave a gap of 1.43 eV, but what it does to this partly filled shell there needn't hold in HSE06.", "The remaining notes are on the crystal's structure and ground state.", "The ground state's moments on plutonium are the spins alone, without the orbital moments that spin–orbit coupling brings. The real moments on plutonium, and their order, may be quite different, or they may vanish.", "The magnetic order is undecided, since the lowest states are too close to rank with confidence. The spins lie 7.3 Å or more apart and hardly couple, so they would be paramagnetic at all but the lowest temperatures.", "The gap depends on the order: in r²SCAN+rVV10 and on the same k-points, another state, with opposed spins and no net moment, has a gap that is 0.05 eV wider."]}, "run_times": {"this_property": ["HSE06 single point with band energies (18 atoms, 12 k-points, bands at 2 k-points, spin-polarised): 9.4 min on 16 vCPUs (Intel Xeon).", "HSE06 single point with band energies (18 atoms, 12 k-points, bands at 2 k-points, spin-polarised): 16 min on 32 vCPUs (Intel Xeon).", "PBEsol+U single point, 2 runs (18 atoms, 2×2×2 k-mesh, spin-polarised): 65 s to 4.9 min each on 4 vCPUs (Intel Xeon).", "PBEsol+U search for the lowest filling of the orbitals (18 atoms, 2×2×2 k-mesh, spin-polarised, light settings): 21 min on 4 vCPUs (Intel Xeon).", "Together these used 13 vCPU-hours."]}}